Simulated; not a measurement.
{"property": "how strain changes a point defect's energies", "host": "rock-salt TaC", "formula": "TaC", "defect": "B on a site of C", "symbol": "B_C", "method": "Plane-wave PAW DFT, in a supercell of 128 sites with 6×6×6 k-points, Methfessel–Paxton smearing of 0.2 eV and the defect's own symmetry, at 0 K and without vibrations, dispersion or spin–orbit coupling. It started on that site and was rattled and relaxed, and no other site was searched. PBEsol relaxed the atoms to 0.005 eV/Å without strain, and to 0.01 at each strain of the series. r²SCAN and RPBE each moved the atoms again, without strain. Each method has its own lattice and elastic constants, and its cutoff's middle is 390 eV in PBEsol, 450 eV in r²SCAN and 390 eV in RPBE. Each relaxed cell was searched for lower electronic states of that symmetry. A strained one starts from the unstrained structure and magnetic order, so another form may come lower under strain. Dipoles come from the stress less the perfect supercell's, averaged over the defect's own symmetry.", "known_error": "On about 4×4×4 k-points the main method (PBEsol, or RPBE in Fe, Co and Ni) missed 63 measured volumes of solutes and vacancies in elemental metals by just over 25% of their mean size on average, with every clear sign right, which narrowly fails a mark that was set beforehand. It was worst in iron and for both vacancies that were checked, whose contractions came out about twice the measured ones. No compound was checked. The series' departures from straight lines depend on the k-mesh, and are unsure.", "definitions": "Strain and stress are positive in tension. The conventional cell's a lies along x and its b in the plane of x and y, and tensors are listed as xx, yy, zz, yz, xz and xy. The elastic dipole is minus the formation energy's slope in the strain, with the atoms' chemical potentials fixed. The relaxation volume is that energy's slope in the pressure, where 1 Å³ is 6.24 meV/GPa. It's the crystal's change of volume at a fixed number of sites. An atom's listed neighbours are only its nearest, and may leave out bonds that are over about a tenth longer. Under biaxial strain the crystal is a film on the named plane with a free face, and under uniaxial stress a bar along the named direction with free sides, both by linear elasticity.", "notes": [], "host_crystal": {"space_group": "Fm-3m", "a_b_c_Å": {"PBEsol": [4.439, 4.439, 4.439], "r²SCAN": [4.462, 4.462, 4.462], "RPBE": [4.495, 4.495, 4.495]}, "volume_per_atom_Å3": {"PBEsol": 10.93, "r²SCAN": 11.1, "RPBE": 11.36}, "bulk_modulus_GPa": {"PBEsol": 341, "r²SCAN": 336, "RPBE": 310}, "elastic_constants_in_PBEsol_GPa": {"C11": 774, "C12": 125, "C44": 185}}, "structure_in_PBEsol": {"point_group_within_0.04_Å": "m-3m", "in_words": "One B has 6 Ta at 2.24 Å, and lies on a site of C, which in the perfect crystal has 6 neighbours at a mean 2.22 Å.", "nearest_atoms_Å": ["B 0.00 0.00 0.00", "Ta -2.24 0.00 0.00", "Ta 0.00 0.00 -2.24", "Ta 0.00 2.24 0.00", "Ta 0.00 -2.24 0.00", "Ta 0.00 0.00 2.24", "Ta 2.24 0.00 0.00"]}, "Bader_charges_and_volumes_in_PBEsol": "B -1.56 e and 10.8 Å³; the perfect host's C -1.86 e and 10.9 Å³; the perfect host's Ta +1.86 e and 10.9 Å³", "elastic_dipole_eV": {"PBEsol": [3.7, 3.7, 3.7, 0.0, 0.0, 0.0], "r²SCAN": [3.7, 3.7, 3.7, 0.0, 0.0, 0.0], "RPBE": [3.6, 3.6, 3.6, 0.0, 0.0, 0.0]}, "relaxation_volume_Å3": {"PBEsol": 1.7, "r²SCAN": 1.8, "RPBE": 1.9}, "slopes_of_the_formation_energy": {"meV_per_%_of_biaxial_strain": {"(0 0 1)": {"PBEsol": -62, "r²SCAN": -61, "RPBE": -59}}, "meV_per_%_of_strain_under_uniaxial_stress": {"[1 0 0]": {"PBEsol": -27, "r²SCAN": -26, "RPBE": -25}}}, "agreement_of_the_methods": "Each of the defect's volumes and slopes has 3 methods. Of the 3 that aren't close to zero, they agree on every sign, and their range is a median 6% of the largest size.", "series_in_PBEsol": {"hydrostatic_pressure": {"volume_change_%": [-1.5, 0.0, 1.5], "pressure_GPa": [5.29, 0.0, -4.95], "defect": {"change_in_formation_energy_meV": [56, 0, -56], "mean_distance_from_B_to_its_6_nearest_Ta_Å": [2.225, 2.237, 2.248]}}, "biaxial_strain_on_(0 0 1)": {"strain_%": [-2.0, -1.0, 0.0, 1.0, 2.0], "stress_GPa": [-19.39, -9.12, 0.0, 8.07, 15.18], "volume_change_per_unit_strain": 1.68, "defect": {"change_in_formation_energy_meV": [119, 60, 0, -63, -125], "mean_distance_from_B_to_its_6_nearest_Ta_Å": [2.21, 2.223, 2.237, 2.249, 2.262]}}, "uniaxial_stress_along_[1 0 0]": {"strain_%": [-1.0, 0.0, 1.0], "stress_GPa": [-7.78, 0.0, 7.0], "volume_change_per_unit_strain": 0.72, "defect": {"change_in_formation_energy_meV": [26, 0, -28], "mean_distance_from_B_to_its_6_nearest_Ta_Å": [2.231, 2.237, 2.242]}}}, "run_times": ["PBEsol relaxation, in the DFT code (128 atoms): 154 s on 32 vCPUs (Intel Xeon).", "PBEsol relaxation and search for lower states of the perfect supercell, in the DFT code (128 atoms): 142 s on 32 vCPUs (Intel Xeon).", "PBEsol relaxation and search for lower states, in the DFT code (128 atoms): 681 s on 32 vCPUs (Intel Xeon).", "PBEsol relaxations and searches for lower states under strain of the perfect supercell, in the DFT code, 3 runs (128 atoms): 517 to 1,836 s each on 32 vCPUs (AMD EPYC, Intel Xeon).", "PBEsol relaxations and searches for lower states under strain, in the DFT code, 3 runs (128 atoms): 1,267 to 2,614 s each on 32 vCPUs (AMD EPYC 9755, Intel Xeon).", "r²SCAN relaxation and search for lower states of the perfect supercell, in the DFT code (128 atoms): 193 s on 32 vCPUs (AMD EPYC).", "r²SCAN relaxation and search for lower states, in the DFT code (128 atoms): 1,058 s on 32 vCPUs (Intel Xeon).", "RPBE relaxation and search for lower states of the perfect supercell, in the DFT code (128 atoms): 167 s on 32 vCPUs (Intel Xeon).", "RPBE relaxation and search for lower states, in the DFT code (128 atoms): 367 s on 32 vCPUs (AMD EPYC)."]}